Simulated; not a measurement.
{"formula": "KVO3", "space_group": "Pbcm", "property": "relaxed structure and ground state", "method": {"name": "r²SCANh", "program": "dft", "in_general": "The crystal is relaxed with density functional theory in a plane-wave PAW code, using r²SCANh, a hybrid of r²SCAN with a tenth of exact exchange, with spin. DFT starts from a learned potential's guess (PET-MAD or PET-OMat) where that lies near the starting structure, and from the starting structure too where the guess goes far. A few collinear magnetic orders are tried wherever a moment survives, and the relaxation keeps the starting symmetry unless such an order lowers it. All this is at 0 K, for perfectly ordered crystals, without zero-point energy, spin–orbit coupling, a Hubbard U or long-range dispersion forces. Here r²SCAN relaxes each crystal first and searches its magnetic orders. r²SCANh then relaxes it again on a coarser k-mesh, and its energy is corrected to the usual mesh by the change that r²SCAN shows between the two. That leaves an error of about 2 meV per atom in an insulator, and up to 20 in a metal. Where both functionals give a crystal no moments and a gap of over 0.15 eV, and r²SCAN shows that the coarser mesh displaces its structure, that is corrected in the same way."}, "structure": {"cell": {"a": 5.186, "b": 10.67, "c": 5.64}, "sites": [["K", "4d", 0.0616, 0.104, 0.25], ["V", "4d", 0.4764, 0.8394, 0.25], ["O", "4c", 0.4129, 0.25, 0], ["O", "4d", 0.1612, 0.8511, 0.25], ["O", "4d", 0.393, 0.4777, 0.25]], "relaxed_in": "r²SCANh", "starting_structure": "a measured one from the Crystallography Open Database", "before_relaxation": {"space_group": "Pbcm", "cell": {"a": 5.176, "b": 10.794, "c": 5.68}, "sites": [["K", "4d", 0.0643, 0.1046, 0.25], ["V", "4d", 0.4765, 0.8383, 0.25], ["O", "4c", 0.4112, 0.25, 0], ["O", "4d", 0.1602, 0.8514, 0.25], ["O", "4d", 0.3893, 0.4759, 0.25]]}}, "values": {"volume_Å3_per_atom": 15.6, "density_g_per_cm3": 2.94, "band_gap_eV": 4.39, "least_direct_gap_eV": 4.42, "magnetic_order": "none"}, "measured": ["Measured at an unlisted temperature: a = 5.176 Å, b = 10.794 Å and c = 5.680 Å (Hawthorne and Calvo, Journal of Solid State Chemistry 22, 157, 1977; COD 1527491). The relaxed volume is 1.7% smaller. In the measured cell, the relaxed fractional coordinates put every atom within 0.03 Å of its measured place."], "notes_on_the_results": {"notes": ["Relaxed KVO₃: space group Pbcm, 20 atoms in the primitive cell, 15.60 Å³ per atom, 2.94 g/cm³", "Neighbours: K has 10 O at 2.72 to 3.42 Å [2 more O at 3.97 Å]. V has 4 O (1 at 1.62, 1 at 1.64 and 2 at 1.80 Å) [VO₄ tetrahedron, uneven bonds, angles 103 to 111°]. O1 has 2 V at 1.80 Å (143° apart) and 2 K at 2.78 Å. O2 has 1 V at 1.64 Å and 4 K (1 at 2.75, 1 at 2.88 and 2 at 3.08 Å). O3 has 1 V at 1.62 Å and 4 K (1 at 2.72, 1 at 3.13 and 2 at 3.42 Å). The shortest V–V distance is 3.40 Å, K–V 3.47 Å and K–K 3.65 Å.", "Formation energy: −2.547 eV per atom, from bcc K (space group Im-3m), bcc V (space group Im-3m) and O₂ molecules.", "Magnetism: no moments.", "r²SCAN had relaxed the crystal to 15.67 Å³ per atom.", "Band gap (r²SCANh): 4.39 eV, indirect, from a point near k = (0.5, 0, 0.33) to the zone-boundary point k = (0.5, 0, 0). The least direct gap is 4.42 eV, at the zone-boundary point k = (0.5, 0, 0). On this structure r²SCAN's gap is 3.49 eV, and its least direct gap is 3.52 eV. Here k is in the reciprocal axes of the conventional cell."]}, "run_times": {"this_calculation": ["r²SCAN single point, 4 runs (20 atoms): from 6 s (12 k-points) to 18 s (144 k-points) on 4 vCPUs (AMD EPYC), summing to 56 s.", "r²SCAN relaxation (20 atoms, 36 k-points, 7 steps): 9 s on 16 vCPUs (Intel Xeon).", "r²SCANh relaxation (20 atoms, 12 k-points, 6 steps): 39 s on 16 vCPUs (Intel Xeon).", "r²SCAN single point with band energies (20 atoms, 36 k-points, bands at 73 k-points): 7 s on 16 vCPUs (AMD EPYC).", "r²SCAN single point with band energies (20 atoms, 36 k-points, bands at 11 k-points): 9 s on 4 vCPUs (AMD EPYC).", "r²SCANh single point with band energies (20 atoms, 18 k-points, bands at 2 k-points): 11 s on 16 vCPUs (AMD EPYC).", "Together these used 22 vCPU-minutes."]}}